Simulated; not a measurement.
{"material": "amorphous SiO₂/largely crystalline HfO₂ with an oxide layer of 75% Mo and 25% In", "family": "dipole layers between amorphous silica and largely crystalline hafnia", "design": {"dopant": "Mo", "codopant": "In", "share": 25}, "added_cations_1e14_per_cm2": {"In": 1.81, "Mo": 5.44}, "method": "Learned potentials made this structure. NEP89 quenched the two films, and PET-MAD relaxed them, and then, with every mass set to 25 u, melted the middle of the stack at 5000 K, held it at 3200 K for 4.5 ps, cooled it to 1400 K in 9 ps and then to 100 K, and relaxed it. r²SCAN at 500 eV (PAW, Γ point, dipole correction) then relaxed it for up to 12 steps, towards 0.12 eV/Å. Atoms tagged 0 stayed where the potentials put them, and those tagged 2 moved as one body. The undoped stacks' and crystalline oxides' values were calculated beforehand in the DFT code, with the same PAW files. A threshold shift is the vacuum step of a blank, which is the same stack with a layer of HfO₂, less this stack's.", "check_against_measurements": "This method missed its check: for six elements, differences between mean shifts were 0.32 V off, where 0.25 was allowed and predicting no change gives 0.44. That supports a large change's direction, and not its size. The other quantities are unchecked. No measured shift was compared for In. No measured shift was compared for Mo.", "limits": "There is no silicon channel, gate metal or fixed charge, and the layer was put at the interface by hand. The potentials have no explicit long-range electrostatics. PET-MAD's energies favour large dipoles more than r²SCAN's do, so it probably exaggerates differences between layers. The slab's free faces can set its gap. The melt's height is fixed by an assumed volume for each oxide, which the added thickness mostly repeats.", "note": "This is one small glass. Its step scatters from glass to glass by 0.6 to 1.2 V, depending on the layer, so only the mean of many is a prediction. A state's shares are as the DFT code divides it among the atoms, and another division would give other shares.", "zero_of_the_shifts": "The blank only adds HfO₂ to HfO₂, which should shift nothing, yet its vacuum step lies 0.26 ± 0.05 V from that of the stack with no layer, for an unknown cause. So the zero of these shifts is unsure by about that much, and those from the blank were mostly more negative than the measured ones.", "threshold_shift_of_all_cells_V": {"mean": -0.289, "standard_error": 0.073, "cells": 125, "mean_from_the_stack_with_no_layer": -0.028}, "r2SCAN": {"vacuum_step_hafnia_less_silica_eV": -1.329, "slab_gap_eV": 2.419, "highest_filled_state_shares": {"O": 0.95, "Si": 0.0, "Hf": 0.05, "Mo": 0.0, "In": 0.0}, "lowest_empty_state_shares": {"O": 0.37, "Si": 0.02, "Hf": 0.0, "Mo": 0.61, "In": 0.0}, "threshold_shift_V": -0.577, "largest_force_left_eV_per_angstrom": 1.303, "dopants": {"In": {"effective_coordination_number": 4.32, "oxygen_bond_angstrom": 2.112, "share_of_its_oxygens_on_Si": 0.12, "share_of_its_oxygens_on_Hf": 0.62}, "Mo": {"effective_coordination_number": 3.9, "oxygen_bond_angstrom": 1.782, "share_of_its_oxygens_on_Si": 0.22, "share_of_its_oxygens_on_Hf": 0.26}}, "Si_O_Si_bridges": 45, "oxygens_on_one_Si": 6, "O_O_bonds": 0}, "structure_from_the_learned_potentials": {"cell_angstrom": [10.5, 10.5, 31.0], "elements": "O O O O O Si O Si O O O O Si O Si O Si O Si O O O O Si O Si Si Si O Si O O O Si O Si Si O Si Si O O Si O O Si O Si O O O O O O O Si Si O O O O Si O O O O O O Si O O Si O Hf O O O O Hf Hf O O Hf O O Hf O O Hf O Hf O O O O O Hf O Hf O O O O O O O Hf O O O Hf Hf Hf O O Hf O Hf Hf O O O Hf Hf Hf O O O O O O Hf Hf Hf O O Hf O O O O O O Hf O O O O O Mo O O O Mo O O In Mo O O O Mo Mo O Mo O In O O O O O O", "tags": "00010111010101100110000000010110111000000010110111001100010111111011110112222121121122112121222212112222122121122112121222111122211211121111121211111111111111111111111111111", "positions_angstrom": [[1.98, 3.914, 8.221], [7.871, 2.614, 8.339], [5.545, 5.747, 6.843], [5.34, 8.423, 10.833], [4.013, 0.08, 6.263], [1.085, 1.448, 12.331], [3.696, 5.358, 10.583], [0.797, 4.582, 12.0], [9.98, 6.447, 5.461], [8.85, 1.278, 17.953], [4.756, 4.007, 8.61], [6.146, 0.842, 11.287], [0.583, 4.335, 8.95], [7.351, 9.683, 9.728], [4.007, 8.838, 11.676], [0.914, 9.46, 9.2], [7.845, 2.907, 6.724], [0.629, 3.013, 12.324], [2.035, 10.49, 9.793], [8.814, 4.104, 6.202], [8.344, 1.584, 5.888], [6.611, 7.559, 8.52], [1.002, 4.284, 5.807], [5.262, 9.753, 6.879], [1.362, 9.98, 6.686], [8.335, 0.04, 6.411], [10.143, 5.045, 6.301], [9.382, 9.906, 13.316], [5.351, 8.254, 6.255], [5.551, 2.106, 12.103], [10.451, 0.577, 13.084], [2.798, 0.661, 8.514], [7.56, 7.813, 13.565], [7.599, 0.218, 10.927], [2.418, 1.134, 13.157], [9.176, 7.733, 6.099], [5.084, 4.227, 7.041], [10.095, 8.07, 7.396], [2.203, 3.553, 6.633], [0.196, 9.522, 7.752], [6.27, 3.27, 6.473], [4.989, 9.603, 8.466], [3.753, 0.528, 13.843], [9.394, 0.018, 7.666], [8.668, 1.324, 10.468], [4.785, 4.236, 10.181], [2.123, 1.965, 6.328], [3.458, 5.885, 12.084], [8.23, 10.006, 12.197], [6.201, 4.879, 10.595], [6.756, 10.362, 6.75], [8.835, 9.25, 5.482], [3.269, 7.466, 12.099], [4.539, 5.357, 13.203], [10.26, 2.956, 9.123], [2.582, 0.539, 6.915], [6.294, 7.138, 6.972], [3.07, 9.664, 10.678], [7.734, 7.048, 6.292], [2.158, 5.124, 12.68], [8.535, 3.914, 10.692], [7.307, 4.369, 11.649], [6.774, 3.088, 12.474], [10.207, 5.571, 12.68], [1.306, 1.05, 10.773], [10.331, 5.324, 7.904], [4.542, 2.884, 11.068], [0.84, 4.938, 10.418], [8.791, 2.692, 9.658], [4.88, 1.661, 13.489], [3.7, 4.014, 6.224], [6.046, 8.79, 9.42], [4.593, 4.507, 19.073], [1.817, 7.356, 24.011], [5.314, 0.673, 25.539], [0.066, 0.987, 23.713], [5.313, 3.48, 25.477], [2.126, 4.864, 21.166], [8.817, 2.106, 24.006], [5.368, 1.052, 20.16], [0.075, 2.352, 19.972], [1.814, 0.674, 25.534], [3.636, 3.598, 21.421], [3.803, 10.145, 19.458], [5.318, 8.734, 25.485], [5.317, 7.358, 24.016], [7.056, 2.359, 19.972], [1.791, 7.63, 21.807], [3.567, 10.022, 25.111], [8.829, 10.193, 21.694], [0.068, 10.024, 25.109], [7.09, 7.639, 20.003], [3.566, 0.988, 23.719], [8.817, 5.921, 25.536], [5.312, 5.92, 25.539], [7.07, 8.766, 23.534], [1.748, 1.145, 20.091], [0.066, 6.24, 23.717], [8.765, 1.147, 20.232], [5.305, 7.625, 21.845], [1.815, 5.92, 25.532], [3.566, 6.241, 23.716], [1.813, 3.481, 25.472], [7.066, 6.241, 23.724], [4.999, 4.505, 16.115], [3.56, 3.51, 23.522], [0.064, 4.77, 25.101], [1.885, 10.123, 21.406], [0.066, 8.761, 23.531], [7.122, 3.538, 17.566], [0.088, 3.764, 21.405], [3.562, 4.77, 25.103], [5.315, 2.106, 24.01], [8.826, 2.4, 21.863], [8.666, 9.994, 14.763], [7.068, 10.024, 25.115], [5.343, 2.328, 21.861], [1.815, 2.105, 24.003], [7.085, 9.044, 21.426], [1.819, 8.732, 25.48], [8.815, 3.482, 25.475], [0.061, 3.512, 23.518], [8.792, 6.321, 20.21], [1.627, 6.466, 20.007], [0.036, 9.026, 21.417], [7.098, 10.401, 19.854], [7.064, 3.515, 23.524], [7.066, 0.991, 23.725], [8.818, 8.733, 25.488], [7.103, 5.101, 19.838], [3.586, 7.3, 19.899], [7.064, 4.771, 25.108], [7.063, 3.769, 21.416], [3.587, 8.886, 21.289], [10.386, 5.968, 15.609], [8.821, 0.674, 25.536], [5.456, 6.405, 20.159], [1.81, 2.397, 21.875], [3.584, 0.261, 15.404], [8.84, 7.65, 21.877], [8.778, 4.889, 21.706], [3.575, 8.764, 23.529], [8.776, 7.28, 10.95], [8.817, 7.36, 24.016], [2.688, 3.509, 14.912], [4.225, 9.692, 13.023], [8.087, 7.413, 16.217], [3.534, 2.176, 19.964], [2.798, 6.21, 15.402], [8.951, 6.924, 12.565], [7.671, 5.508, 12.701], [6.025, 6.402, 17.913], [10.493, 7.715, 19.914], [7.12, 1.276, 17.116], [5.4, 1.346, 17.935], [9.106, 6.235, 18.134], [3.628, 0.296, 17.389], [7.333, 8.583, 15.236], [10.426, 10.361, 19.745], [1.729, 0.836, 17.984], [10.028, 8.394, 13.144], [5.806, 4.68, 17.759], [10.38, 6.838, 17.053], [7.163, 10.048, 16.818], [3.667, 4.883, 14.843], [5.244, 10.115, 21.595], [10.407, 10.422, 17.618], [0.019, 5.181, 19.998], [5.641, 8.498, 15.405], [5.238, 4.906, 21.562], [0.056, 8.659, 16.734], [7.094, 1.866, 15.557], [1.41, 6.418, 17.953]]}, "structure_after_r2SCAN": {"cell_angstrom": [10.5, 10.5, 31.0], "elements": "O O O O O Si O Si O O O O Si O Si O Si O Si O O O O Si O Si Si Si O Si O O O Si O Si Si O Si Si O O Si O O Si O Si O O O O O O O Si Si O O O O Si O O O O O O Si O O Si O Hf O O O O Hf Hf O O Hf O O Hf O O Hf O Hf O O O O O Hf O Hf O O O O O O O Hf O O O Hf Hf Hf O O Hf O Hf Hf O O O Hf Hf Hf O O O O O O Hf Hf Hf O O Hf O O O O O O Hf O O O O O Mo O O O Mo O O In Mo O O O Mo Mo O Mo O In O O O O O O", "tags": "00010111010101100110000000010110111000000010110111001100010111111011110112222121121122112121222212112222122121122112121222111122211211121111121211111111111111111111111111111", "positions_angstrom": [[1.98, 3.914, 8.221], [7.871, 2.614, 8.339], [5.545, 5.747, 6.843], [5.372, 8.433, 10.835], [4.013, 0.08, 6.263], [1.156, 1.481, 12.306], [3.706, 5.415, 10.591], [0.796, 4.624, 11.992], [9.98, 6.447, 5.461], [9.913, 1.382, 17.879], [4.756, 4.007, 8.61], [6.085, 0.872, 11.226], [0.583, 4.335, 8.95], [7.352, 9.708, 9.71], [4.045, 8.829, 11.692], [0.914, 9.46, 9.2], [7.845, 2.907, 6.724], [0.694, 3.044, 12.317], [2.074, 10.454, 9.789], [8.814, 4.104, 6.202], [8.344, 1.584, 5.888], [6.611, 7.559, 8.52], [1.002, 4.284, 5.807], [5.262, 9.753, 6.879], [1.362, 9.98, 6.686], [8.335, 0.04, 6.411], [10.143, 5.045, 6.301], [9.418, 9.893, 13.148], [5.351, 8.254, 6.255], [5.526, 2.146, 12.051], [10.432, 0.579, 12.839], [2.798, 0.661, 8.514], [7.663, 7.78, 13.868], [7.549, 0.252, 10.91], [2.372, 1.131, 13.304], [9.176, 7.733, 6.099], [5.084, 4.227, 7.041], [10.095, 8.07, 7.396], [2.203, 3.553, 6.633], [0.196, 9.522, 7.752], [6.27, 3.27, 6.473], [4.989, 9.603, 8.466], [3.803, 0.573, 13.86], [9.394, 0.018, 7.666], [8.64, 1.35, 10.484], [4.778, 4.286, 10.17], [2.123, 1.965, 6.328], [3.477, 5.863, 12.128], [8.101, 10.034, 12.228], [6.211, 4.9, 10.58], [6.756, 10.362, 6.75], [8.835, 9.25, 5.482], [3.428, 7.453, 12.264], [4.603, 5.184, 13.12], [10.26, 2.956, 9.123], [2.582, 0.539, 6.915], [6.294, 7.138, 6.972], [3.032, 9.52, 10.66], [7.734, 7.048, 6.292], [2.121, 5.21, 12.676], [8.549, 3.954, 10.689], [7.306, 4.387, 11.64], [6.791, 3.073, 12.414], [10.142, 5.564, 12.658], [1.491, 1.099, 10.769], [10.331, 5.324, 7.904], [4.513, 2.933, 11.042], [0.824, 4.962, 10.407], [8.786, 2.712, 9.662], [4.848, 1.769, 13.45], [3.7, 4.014, 6.224], [6.055, 8.796, 9.412], [5.496, 4.403, 19.165], [2.868, 7.411, 23.9], [6.366, 0.728, 25.428], [1.118, 1.041, 23.602], [6.365, 3.535, 25.366], [3.148, 4.893, 21.079], [9.869, 2.161, 23.895], [6.398, 1.048, 20.054], [1.118, 2.411, 19.868], [2.866, 0.728, 25.423], [4.698, 3.64, 21.3], [4.98, 10.036, 19.362], [6.37, 8.788, 25.374], [6.369, 7.412, 23.905], [8.096, 2.382, 19.808], [2.818, 7.667, 21.698], [4.619, 10.077, 25.0], [9.878, 10.226, 21.598], [1.12, 10.079, 24.998], [8.11, 7.663, 19.877], [4.618, 1.042, 23.608], [9.869, 5.976, 25.425], [6.364, 5.974, 25.428], [8.122, 8.82, 23.423], [2.771, 1.202, 20.028], [1.118, 6.294, 23.606], [9.81, 1.177, 20.142], [6.367, 7.673, 21.735], [2.867, 5.975, 25.421], [4.618, 6.295, 23.605], [2.864, 3.535, 25.361], [8.118, 6.296, 23.613], [5.525, 4.23, 16.12], [4.612, 3.565, 23.411], [1.116, 4.824, 24.99], [2.947, 10.147, 21.286], [1.118, 8.815, 23.42], [7.902, 3.604, 17.442], [1.141, 3.822, 21.293], [4.614, 4.825, 24.992], [6.367, 2.16, 23.899], [9.856, 2.441, 21.748], [8.948, 9.93, 14.688], [8.119, 10.078, 25.004], [6.409, 2.382, 21.736], [2.867, 2.16, 23.892], [8.13, 9.072, 21.313], [2.871, 8.786, 25.369], [9.867, 3.536, 25.364], [1.113, 3.566, 23.407], [9.818, 6.356, 20.091], [2.67, 6.505, 19.932], [1.083, 9.062, 21.3], [8.151, 10.426, 19.759], [8.116, 3.569, 23.413], [8.118, 1.046, 23.614], [9.87, 8.787, 25.377], [8.116, 5.138, 19.741], [4.627, 7.279, 19.826], [8.116, 4.826, 24.997], [8.107, 3.792, 21.291], [4.659, 8.923, 21.169], [11.304, 6.205, 15.528], [9.873, 0.729, 25.425], [6.497, 6.416, 20.097], [2.85, 2.452, 21.778], [3.799, 0.29, 15.417], [9.882, 7.683, 21.753], [9.826, 4.924, 21.583], [4.627, 8.818, 23.418], [8.49, 7.216, 10.993], [9.869, 7.414, 23.906], [2.834, 3.811, 15.175], [4.272, 9.785, 12.964], [8.462, 7.539, 16.421], [4.578, 2.123, 19.928], [3.727, 6.378, 15.515], [8.865, 6.896, 12.587], [7.582, 5.491, 12.773], [6.707, 6.272, 17.772], [11.535, 7.761, 19.791], [8.142, 1.374, 17.152], [6.341, 1.398, 17.828], [10.098, 6.348, 17.999], [4.733, 0.017, 17.228], [7.702, 8.705, 15.506], [11.465, 10.413, 19.651], [2.906, 0.813, 17.989], [10.026, 8.393, 12.881], [6.481, 4.566, 17.669], [11.426, 6.976, 17.022], [8.119, 10.134, 16.964], [4.17, 4.844, 14.936], [6.302, 10.166, 21.538], [11.564, 10.594, 17.529], [1.054, 5.226, 19.867], [6.042, 9.012, 16.054], [6.297, 4.96, 21.519], [0.804, 8.793, 16.694], [8.141, 1.846, 15.553], [2.476, 6.527, 17.859]]}, "run_times": ["melt and quench of 2 cells with the learned potential PET-MAD, 64 runs (173 atoms): 3,303 to 6,552 s each on 4 vCPUs (AMD EPYC).", "r²SCAN relaxation, 128 runs (173 atoms): 122 to 1,024 s each on 16 vCPUs (AMD EPYC, Intel Xeon).", "HSE06 single point, 3 runs (173 atoms): 577 to 1,211 s each on 16 vCPUs (AMD EPYC, Intel Xeon)."]}